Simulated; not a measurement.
{"formula": "La12Pd5In", "space_group": "Immm", "property": "orbital make-up of the electronic states", "method": {"name": "r²SCAN, with Löwdin's projections of the states", "program": "our DFT code", "known_error": "In our tests on 61 crystals, our DFT code and VASP agreed within 0.05 eV on a centre and 1 point on a share nine times in ten, but another choice of orbitals often changes a share by 10 to 60% of itself, and typically moves a centre by 0.1 eV, or by 0.3 for an early metal's d and 0.7 for a metal's p."}, "notes": ["Our DFT code projects the states on free atoms' orbitals, made orthogonal by Löwdin's method, and our own script averages over energy, so counts and shares are approximate.", "A shell's centre is the mean energy of the middle 80% of its filled states, over all its element's atoms, and its marks are the means around their 10% and 90% points. Its count includes its share of the bonds, so a formally empty shell has one too.", "Energies are from the Fermi level, and states are counted down to −12 eV, or −17 for La 5d, In 5s and In 5p. A shell may have gaps between its marks, so its centre is a mean and needn't be a level. Weight in a distant band can pull a mark far out, and the centre too.", "Densities of states are of both spins, and are converged to about 5%, except beside narrow peaks and in dips. Those at the Fermi level are averaged over about 0.1 eV, so beside a steep edge they take in its tail.", "The rest of the states lies in shells that aren't named, such as most elements' outer s, or in no orbital, as between the atoms. Most metals' empty p shells aren't projected on, so their neighbours' counts and shares take in part of that weight.", "The d shell of La is wide enough to take in part of the neighbours' states, so its weight in the filled states and at the Fermi level can be too high.", "The f shell of La is empty in the free atom, so its count is mixed in from other states, and its weight in the filled states and at the Fermi level depends much on the projection.", "These states are calculated without spin–orbit coupling, which would split In 5p."], "structure": {"cell": {"a": 9.947, "b": 10.378, "c": 10.804}, "sites": [["La", "8l", 0, 0.186, 0.2122], ["La", "8m", 0.3037, 0, 0.3268], ["La", "8n", 0.2967, 0.1784, 0], ["Pd", "2a", 0, 0, 0], ["Pd", "4g", 0, 0.3574, 0], ["Pd", "4j", 0.5, 0, 0.1329], ["In", "2c", 0.5, 0.5, 0]], "relaxed_in": "r²SCAN", "starting_structure": "a calculated one from the Alexandria database"}, "values": {"filled_shells": {"La 5d": {"electrons_per_atom": 2.1, "centre_eV": -1.48, "lower_mark_eV": -3.8, "upper_mark_eV": -0.3}, "La 4f": {"electrons_per_atom": 0.1, "centre_eV": -1.66, "lower_mark_eV": -3.9, "upper_mark_eV": -0.2}, "Pd 4d": {"electrons_per_atom": 9.2, "centre_eV": -3.63, "lower_mark_eV": -4.2, "upper_mark_eV": -3.0}, "In 5s": {"electrons_per_atom": 1.2, "centre_eV": -5.36, "lower_mark_eV": -5.5, "upper_mark_eV": -3.7}, "In 5p": {"electrons_per_atom": 2.3, "centre_eV": -1.28, "lower_mark_eV": -2.2, "upper_mark_eV": -0.5}}, "states_at_the_fermi_level_per_eV_per_atom": 0.91, "mean_states_per_eV_per_atom_in_ranges_from_the_fermi_level": {"−1.5 to 0 eV": 0.84, "−0.3 to 0 eV": 0.76, "0 to 0.3 eV": 1.07, "0 to 1.5 eV": 1.66}, "shares_at_the_fermi_level_percent": {"La 5d": 72, "La 4f": 7, "Pd 4d": 3, "In 5p": 3, "the rest": 14}, "states_at_the_fermi_level_per_eV_per_atom_of_its_element": {"La 5d": 0.99, "La 4f": 0.1, "Pd 4d": 0.11, "In 5s": 0.024, "In 5p": 0.44}}, "ground_state": {"method": "r²SCAN", "program": "our DFT code", "energy_above_hull_meV_per_atom": 17, "magnetic_order": "none"}, "notes_on_the_results": {"notes": ["Within 1.5 eV of the Fermi level the density of states, per eV and atom and averaged over about 0.1 eV, is highest (2.82) at the upper end of that range. Within 1.5 eV of the Fermi level it is lowest (0.67) at −0.25 eV."]}, "run_times": {"this_property": ["Our DFT code, r²SCAN single point with density of states (18 atoms, 5×5×5 k-mesh, 9×9×9 k-mesh for the density of states): 1.7 min on 16 vCPUs (AMD EPYC)."]}}